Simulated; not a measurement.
{"formula": "Zr3GeN2", "space_group": "P6_3/mmc", "property": "Bader charges", "method": {"name": "r²SCAN, with Bader's analysis of the density", "program": "our DFT code", "known_error": "In our tests on over 100 crystals, our DFT code's and VASP's mean charges of an element differed by 0.01 e in the median, and by about 0.3 e at most, in perchlorates, where our DFT code's match a calculation with all the electrons."}, "notes": ["Sites are numbered by element in the order of the structure's list, and are given only where an element's atoms differ by 0.05 e or more.", "A Bader charge is not an oxidation state: in a salt it's usually smaller, and in an alloy it also counts how the atoms share the space.", "Our own script averages the atoms' charges, and gives any maximum of the density on a bond between two like atoms of a non-metal or metalloid to those atoms.", "Electrons between the atoms, as in an electride, count as an atom's unless the density has a maximum there."], "structure": {"cell": {"a": 3.233, "c": 19.228}, "sites": [["Zr", "2a", 0, 0, 0], ["Zr", "4f", "1/3", "2/3", 0.1373], ["Ge", "2b", 0, 0, 0.25], ["N", "4f", "1/3", "2/3", 0.5678]], "relaxed_in": "r²SCAN", "starting_structure": "a calculated one from the Open Quantum Materials Database"}, "values": {"mean_charges_e": {"Zr": 1.69, "Ge": -1.17, "N": -1.95}, "charges_of_unlike_sites_e": {"Zr1": 2.03, "Zr2": 1.52}, "mean_basin_volumes_Å3": {"Zr": 13.1, "Ge": 22.9, "N": 12.4}}, "ground_state": {"method": "r²SCAN", "program": "our DFT code", "energy_above_hull_meV_per_atom": 102, "magnetic_order": "none"}, "run_times": {"this_property": ["Our DFT code, r²SCAN single point with Bader charges (12 atoms, 675 k-points): 19 s on 4 vCPUs (AMD EPYC)."]}}